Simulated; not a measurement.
{"formula": "La2CuScTe5", "space_group": "Cmc2_1", "property": "spin–orbit splittings at the band edges", "method": {"name": "r²SCAN with spin–orbit coupling", "program": "dft", "known_error": "In our tests on 11 semiconductors with no atom heavier than tellurium, r²SCAN's split-off energies were typically 5% under the measured ones (in Carrier and Wei, arXiv:cond-mat/0403409), while its gaps are usually too narrow, and its spin splittings have had only one test against measurement (Sakano et al., arXiv:1205.3005)."}, "notes": ["The bands, and so the gap, were made self-consistent with spin–orbit coupling, with no atom moved.", "Coordinates of k are in the reciprocal axes of the conventional cell.", "The remaining notes are on the crystal's structure and ground state.", "r²SCAN+rVV10 puts Cu's and Ag's filled d levels too high, so such a compound's gap is typically 0.6 to 1.1 eV too narrow, and can close."], "caution": "Some of these results are doubtful; see the notes after them.", "structure": {"cell": {"a": 4.311, "b": 18.846, "c": 12.849}, "sites": [["La", "4a", 0, 0.1113, 0], ["La", "4a", 0, 0.1251, 0.3807], ["Cu", "4a", 0, 0.4266, 0.2355], ["Sc", "4a", 0, 0.1895, 0.678], ["Te", "4a", 0, 0.0445, 0.6333], ["Te", "4a", 0, 0.288, 0.0255], ["Te", "4a", 0, 0.3064, 0.3366], ["Te", "4a", 0, 0.3497, 0.6874], ["Te", "4a", 0, 0.5, 0.4057]], "relaxed_in": "r²SCAN+rVV10", "starting_structure": "a calculated one from the Alexandria database"}, "values": {"r²SCAN_gap_without_the_coupling_eV": 0.32, "r²SCAN_gap_with_the_coupling_eV": 0.22, "valence_top_at": "near k = (0.01, 0.01, 0)", "conduction_bottom_at": "near k = (0, 0.08, 0)", "valence_spin_splitting_meV": 18, "valence_spin_splitting_coefficient_α_eV_Å": 0.46, "conduction_spin_splitting_meV": 10, "conduction_spin_splitting_coefficient_α_eV_Å": 0.18}, "ground_state": {"method": "r²SCAN+rVV10", "program": "dft", "energy_above_hull_meV_per_atom": 2, "magnetic_order": "none"}, "notes_on_the_results": {"notes": ["r²SCAN's gap with the coupling, 0.22 eV, is well under HSE06's with spin–orbit coupling, 0.51, which can make the spin splittings many times too large.", "Without the coupling, the valence edge at Γ has three levels within 310 meV. With it, the second pair of levels there lies 262 meV lower than the first, and the third 625 meV lower. The closest fit to one threefold level has a split-off energy of 442 meV. That doesn't count as a value, since levels so far apart may be unrelated, and fit by chance.", "Without the coupling, the conduction edge isn't a threefold level that lies clear of the other bands, so it gets no split-off energy.", "Spins at the valence edge: the band's two branches lie 18 meV apart. The edge lies 0.021 Å⁻¹ from Γ, where time reversal makes them meet, and 3.6 meV higher than the band there. Near Γ they part by 2αk, with a linear coefficient α of 0.46 eV Å along [1 0 0], 0.12 along [0 1 0], and next to nothing at right angles to both. The spins keep mostly to one axis, along [0 1 0]. Their component along it makes up 94% of their squared length, with each direction of k weighted by its splitting squared. Rashba's pattern makes up 73% of the spins' squared length, with the same weights.", "Spins at the conduction edge: the band's two branches lie 9.9 meV apart. The edge lies 0.028 Å⁻¹ from Γ, where time reversal makes them meet, and under 1 meV lower than the band there. Near Γ they part by 2αk, with a linear coefficient α of 0.18 eV Å along [0 1 0] and next to nothing across it. The spins keep mostly to one axis, along [1 0 0]. Their component along it makes up 98% of their squared length, with each direction of k weighted by its splitting squared. Rashba's pattern makes up 35% of the spins' squared length, with the same weights.", "The remaining notes are on the crystal's structure and ground state.", "The ground state's band edges weren't searched for again with spin–orbit coupling, so its gap with that may be too wide."]}, "run_times": {"this_property": ["r²SCAN single point, 2 runs (18 atoms): 21 s (20 k-points) and 58 s (80 k-points) on 4 vCPUs (AMD EPYC).", "r²SCAN single point with band energies (18 atoms, 80 k-points, bands at 69 k-points): 39 s on 16 vCPUs (AMD EPYC).", "r²SCAN single point with band energies (18 atoms, 80 k-points, bands at 4 k-points): 58 s on 4 vCPUs (AMD EPYC).", "r²SCAN+SOC single point with band energies (18 atoms, 40 k-points, with a search for the band edges over many further k-points): 2.9 min on 16 vCPUs (AMD EPYC).", "Together these used 65 vCPU-minutes."]}}